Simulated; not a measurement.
{"material": "amorphous Ga₁₂Se₇₄Te₁₄", "family": "selector and phase-change alloys", "design": {"base": "Se", "second": "Ga", "second_percent": 12, "third": "Te", "third_percent": 14, "fourth": null, "fourth_percent": 0}, "nominal_atomic_percent": {"Ga": 12.0, "Se": 74.0, "Te": 14.0}, "method": "One cell of this glass, which learned potentials quenched from the melt and DFT then relaxed. One cell's values scatter about the glass's. The melts were cooled under a load, which was chosen to bring six trial glasses near their measured densities. So fast a quench leaves more disorder than a real glass has, and the composition may really crystallise or unmix. VASP then calculated the cells in r²SCAN+rVV10 at one k-point, without spin. A cell counts as relaxed if no force is over 0.15 eV/Å. A learned potential proposes how the ions follow a strain or a field, and directions in which it slides are pinned. That can leave one cell's modulus a fifth too high. The moduli are Voigt's averages, an upper bound. Neighbours are counted within 0.4 Å of the sum of their covalent radii but not across four-membered rings, and their means are over the atoms. The mean bond length averages each kind of bond's median. The formation energy is from the elements' crystals and molecules, whose runs had their own cutoff and k-meshes, with no correction. The electrons' responses are plain r²SCAN's. The spectrum is of independent electrons on a finer mesh, with the empty bands raised by HSE06's shift. Tauc's line is fitted where α is 100,000 to 400,000 per cm. The index is at 1550 nm, from that spectrum alone. The index leaves out the defects' absorption, below the Tauc gap or under 0.25 eV in r²SCAN. A nearly gapless cell's index can be a fifth from the others'.", "check_against_measurements": {"summary": "Against measurements on chalcogenide films and glasses, this method's mean error, and its root-mean-square error in a change, were: density 3% low and 4% (32 cases, and 1 with no value); Young's modulus 14% low and 20% (32 cases); index 7% high and 11% (18 cases); dielectric constant κ 4% high and 24% (8 cases, and 2 with no value); Tauc gap 22% low and 29% (27 cases). Over amorphous materials of all sorts, they were 1% high and 2% for 50 bond lengths, and 1% high and 13% for 53 coordination numbers. Between like materials the Tauc gap did no better than predicting no change. There were too few cases to judge dielectric constant κ. No formation energy or thermal conductivity was compared.", "properties": {"density": {"bar": "met", "least_change_taken_as_resolved": "10%"}, "Young's modulus": {"bar": "missed, with an error in a change of 20%, against a bar of 13% and 44% for predicting no change", "least_change_taken_as_resolved": "22%"}, "refractive index": {"bar": "missed, with an error in a change of 11%, against a bar of 3.5% and 22% for predicting no change", "least_change_taken_as_resolved": "13%"}, "mean bond length": {"bar": "missed, with an error in a change of 2.7% among films, against a bar of 2% and 22% for predicting no change", "least_change_taken_as_resolved": "4%"}, "mean coordination number": {"bar": "missed, with an error in a change of 13% (15% among films), against a bar of 10% and 69% for predicting no change", "least_change_taken_as_resolved": "17%"}}, "failed": {"Tauc gap, between like materials": "an error in a change of 29%, against a bar of 9% and 24% for predicting no change"}}, "atoms_in_the_cell": {"Ga": 12, "Se": 74, "Te": 14}, "density_g_per_cm3": 4.642, "youngs_modulus_gpa": 15.839, "mean_coordination": 2.42, "mean_bond_length_angstrom": 2.456, "formation_energy_ev_per_atom": -0.091, "bulk_modulus_gpa": 12.713, "shear_modulus_gpa": 6.128, "failures": [], "structure_from_the_learned_potential": {"cubic_cell_side_angstrom": 14.451, "positions_angstrom": {"Ga": [[1.315, 7.275, 6.791], [10.416, 10.821, 10.522], [12.432, 3.782, 11.303], [12.719, 5.007, 7.594], [11.26, 0.345, 10.974], [13.465, 8.969, 8.063], [2.492, 13.93, 8.081], [4.965, 6.296, 8.195], [11.538, 6.998, 10.882], [13.576, 12.969, 9.855], [14.182, 1.91, 8.569], [13.271, 12.861, 13.491]], "Se": [[9.938, 3.113, 5.213], [9.127, 12.784, 6.163], [13.072, 10.96, 6.854], [0.871, 12.578, 0.229], [4.188, 10.643, 8.638], [9.068, 9.822, 12.305], [3.828, 4.719, 10.853], [4.791, 11.571, 0.391], [9.495, 5.761, 10.976], [12.467, 10.863, 12.346], [5.999, 0.943, 13.616], [10.28, 4.644, 7.574], [4.95, 9.311, 3.159], [3.124, 1.714, 8.566], [1.215, 9.406, 13.664], [12.524, 7.248, 13.032], [6.041, 8.063, 7.004], [5.513, 12.226, 7.489], [10.404, 4.192, 12.498], [1.71, 8.631, 1.401], [4.807, 7.941, 13.994], [13.306, 7.054, 6.434], [4.226, 6.995, 10.383], [9.607, 7.396, 0.213], [1.473, 2.169, 10.195], [14.319, 10.935, 10.846], [10.351, 6.511, 3.725], [3.814, 9.471, 5.204], [6.242, 9.815, 0.085], [1.41, 13.672, 4.165], [2.697, 4.128, 5.428], [11.067, 14.11, 6.1], [3.116, 3.225, 13.549], [3.338, 13.766, 2.721], [1.183, 11.36, 4.172], [2.087, 7.909, 4.604], [8.181, 7.948, 8.098], [13.335, 5.553, 9.919], [7.432, 0.083, 6.319], [11.158, 12.915, 9.416], [7.112, 10.115, 11.004], [12.795, 2.212, 14.403], [6.003, 3.919, 10.618], [6.146, 2.933, 4.743], [8.21, 10.948, 9.108], [0.013, 14.006, 7.835], [2.676, 5.364, 7.5], [6.292, 4.294, 8.306], [11.609, 13.676, 0.569], [12.165, 9.409, 3.555], [2.423, 13.699, 13.247], [0.0, 6.021, 3.494], [6.475, 6.735, 12.903], [4.601, 4.649, 4.238], [1.27, 8.65, 8.705], [3.461, 1.597, 2.499], [13.555, 0.084, 11.786], [1.846, 1.953, 0.797], [9.956, 12.221, 14.153], [3.752, 13.147, 6.199], [2.683, 12.111, 9.73], [0.987, 4.248, 2.092], [9.724, 6.812, 6.764], [7.012, 8.285, 3.576], [10.906, 5.931, 1.528], [9.313, 1.08, 12.094], [11.59, 14.16, 3.848], [11.891, 2.185, 9.497], [11.374, 8.834, 9.356], [5.262, 3.139, 14.292], [8.085, 10.175, 4.442], [7.771, 5.851, 0.169], [13.992, 3.25, 6.617], [14.144, 3.543, 12.991]], "Te": [[7.167, 13.39, 2.762], [7.965, 1.05, 8.594], [8.904, 11.262, 2.038], [8.293, 4.7, 4.166], [13.819, 7.577, 1.631], [4.029, 11.97, 12.346], [7.838, 0.907, 1.015], [7.99, 13.317, 12.012], [0.525, 7.409, 12.274], [13.414, 11.478, 2.801], [6.065, 14.37, 10.216], [10.873, 10.168, 5.793], [10.278, 1.771, 2.885], [13.033, 3.231, 2.342]]}}, "structure_relaxed_by_dft": {"cubic_cell_side_angstrom": 14.468, "positions_angstrom": {"Ga": [[1.205, 7.258, 6.752], [10.873, 10.761, 10.799], [12.51, 3.738, 11.315], [12.705, 5.04, 7.627], [11.196, 0.314, 10.998], [13.47, 9.072, 7.98], [2.556, 13.938, 8.17], [4.62, 6.42, 8.134], [11.772, 6.981, 10.888], [13.552, 12.959, 9.903], [14.198, 1.914, 8.629], [13.247, 12.913, 13.548]], "Se": [[9.88, 3.055, 4.976], [8.888, 13.029, 6.092], [13.023, 11.081, 6.779], [0.876, 12.618, 0.199], [4.393, 10.571, 8.614], [9.055, 9.811, 12.037], [4.08, 4.776, 10.93], [5.035, 11.68, 0.469], [9.689, 5.837, 11.088], [12.645, 10.757, 12.502], [6.401, 1.143, 14.105], [10.266, 4.748, 7.639], [4.901, 8.947, 3.165], [3.202, 1.68, 8.727], [1.463, 9.385, 13.48], [12.849, 7.277, 13.0], [5.592, 8.213, 6.81], [5.56, 12.283, 7.502], [10.524, 4.197, 12.564], [1.987, 8.518, 1.165], [5.04, 7.981, 14.334], [13.238, 7.097, 6.425], [4.02, 7.08, 10.385], [9.842, 7.574, 0.145], [1.471, 2.223, 10.258], [14.395, 10.935, 10.881], [10.312, 6.584, 3.625], [3.83, 9.222, 5.389], [6.269, 10.025, 13.962], [1.391, 13.534, 4.17], [2.56, 4.066, 5.492], [10.904, 14.254, 5.978], [3.403, 3.277, 13.775], [3.278, 13.776, 2.685], [1.126, 11.239, 4.049], [2.065, 7.694, 4.544], [7.909, 7.591, 8.373], [13.487, 5.492, 9.914], [7.31, 0.331, 6.366], [11.084, 12.817, 9.487], [7.211, 10.189, 10.554], [12.87, 2.211, 14.453], [6.341, 4.375, 10.562], [6.109, 3.21, 4.917], [8.241, 10.086, 8.495], [0.066, 13.995, 7.928], [2.461, 5.3, 7.577], [6.373, 4.738, 8.214], [11.512, 13.513, 0.626], [11.887, 9.588, 3.476], [2.249, 14.014, 13.299], [14.422, 6.24, 3.443], [6.574, 6.77, 13.035], [4.424, 4.708, 4.262], [1.303, 8.882, 8.464], [3.345, 1.616, 2.691], [13.499, 0.061, 11.799], [1.899, 2.11, 0.906], [9.93, 11.915, 14.323], [3.719, 13.084, 6.248], [2.75, 11.955, 9.773], [0.963, 4.443, 2.064], [9.472, 6.778, 6.768], [6.933, 7.966, 3.572], [11.143, 6.127, 1.471], [9.405, 0.996, 12.355], [11.403, 14.202, 3.722], [11.874, 2.154, 9.502], [11.465, 8.842, 9.364], [5.423, 3.243, 0.349], [8.035, 9.756, 4.649], [8.075, 5.948, 0.133], [13.952, 3.238, 6.654], [14.249, 3.436, 12.977]], "Te": [[6.491, 12.196, 2.711], [7.909, 1.406, 8.591], [8.926, 10.926, 2.25], [8.314, 4.786, 3.972], [13.982, 7.866, 1.573], [3.909, 12.602, 12.082], [7.488, 0.321, 1.761], [7.962, 13.384, 11.959], [0.801, 7.379, 12.109], [13.313, 11.571, 2.722], [6.13, 0.278, 10.349], [10.85, 10.261, 5.78], [10.231, 1.899, 2.672], [13.057, 3.341, 2.328]]}}, "run_times": ["melt and quench on a learned NEP in LAMMPS, and an anneal on PET-MAD-S 1.6, 6 runs (100 atoms): 840 to 1,135 s each on 4 vCPUs (AMD EPYC).", "r²SCAN+rVV10 relaxation in VASP, 6 runs (100 atoms): 1,230 to 2,146 s each on 16 vCPUs (AMD EPYC, Intel Xeon).", "a step, with no result, 4 runs: 63 to 201 s each on 16 vCPUs (AMD EPYC, Intel Xeon).", "r²SCAN+rVV10 elastic constants in VASP, 6 runs (100 atoms): 808 to 2,154 s each on 16 vCPUs (AMD EPYC, Intel Xeon).", "HSE06 levels in VASP, 4 runs (100 atoms): 176 to 1,442 s each on 16 vCPUs (AMD EPYC).", "r²SCAN optical spectrum in VASP, 4 runs (100 atoms): 567 to 844 s each on 16 vCPUs (AMD EPYC)."]}